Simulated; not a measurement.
{"material": "P4/mmm BaNb₄O₆(001) on P-3m1 Co₂AlSi₂(01-11)", "family": "joints between two conductors", "design": {"substrate": "Co2AlSi2", "film": "BaNb4O6", "fit": 1}, "method": "One abrupt interface between two stoichiometric slabs in vacuum, at 0 K, with the film strained to the substrate. Indices are on the axes of each space group's standard setting. Each crystal was relaxed beforehand in r²SCAN+rVV10 in VASP. The learned potential PET-MAD ranked its faces and endings, and with D3 chose the arrangement, and but for magnetic metals and some other magnets set the film's thinning and inner displacements and each slab's far face, which DFT holds as they are. r²SCAN+rVV10 in our DFT code (PAW, 480 eV, dipole correction) relaxed up to 6 Å on each side of the interface, and the same atoms of each slab alone, for up to three pairs of endings. The values are those of the pair with the highest work of separation less the cost of its two cuts, which is the potential's less what the bare slabs gain in DFT.", "check_against_measurements": {"summary": "The works were compared with published values for 30 pairs. The 6 pairs of solid elements, whose values rest on estimated surface energies, were 0.27 J/m² off (root mean square), but the 24 of a metal on a carbide, nitride or boride, mostly measured as liquid drops and then raised by 28% (the median by which the solid metals' calculated surface energies exceed their liquids' measured surface tensions), were 1.3 J/m² too high on average, and their differences hardly beat predicting none (1.15 against 1.26 J/m²). The work functions of 41 faces, nearly all of elements, were 0.31 eV off, and 0.11 eV too low on average. Works between other compounds, and the distance, are unchecked. About a fifth of the library was added after this comparison: most of its magnets, ordered alloys and semimetals, every crystal of over 24 atoms, and those with Pr, Nd or a noble gas.", "properties": {"work of separation": {"bar": "missed, with an error in a change of 1.18 J/m², against a bar of 0.45 and 1.44 for predicting no change", "least_change_taken_as_resolved": "1.45 J/m²"}, "contact potential": {"bar": "missed, with an error in a change of 0.41 eV, against a bar of 0.30 and 0.82 for predicting no change", "least_change_taken_as_resolved": "0.45 eV"}}}, "warnings": ["Nothing tests how far the two crystals would react in time, or whether this interface could be grown. Other faces, endings or oxygen contents can give very different values."], "substrate": {"formula": "Co2AlSi2", "space_group": "P-3m1", "lattice_lengths_A": [3.884, 3.884, 4.58], "face": "(01-11)", "cells_in_the_ending": 1, "outer_planes_before_relaxing": "Si, Co at 0.4 Å, Al at 0.9 Å, Co at 1.3 Å", "on_the_relaxed_bare_face": "each element's outermost atom lies at a depth of 0.0 Å for Si, 0.2 Å for Co and 0.2 Å for Al", "bare_work_function_eV": 4.7}, "film": {"formula": "BaNb4O6", "space_group": "P4/mmm", "lattice_lengths_A": [4.181, 4.181, 8.195], "face": "(001)", "cells_in_the_ending": 1, "outer_planes_before_relaxing": "NbO₂, Nb₂O at 2.1 Å", "on_the_relaxed_bare_face": "each element's outermost atom lies at a depth of 0.0 Å for O, 0.1 Å for Nb and 6.3 Å for Ba", "note": "The lattice lengths are the unstrained crystal's, and the bare levels the strained film's.", "bare_work_function_eV": 2.83}, "fit": "4 cells of BaNb₄O₆(001) on 3 of Co₂AlSi₂(01-11), with [010] along [10-1-1], in 66.2 Å² and 163 atoms; the film is strained by −1.5% and −3.9% in the plane and +2.0% along its normal", "values": {"work_of_separation_J_per_m2": 1.27, "shortest_distance_across_A": 2.12, "contact_potential_eV": -1.87}, "standard_errors": {}, "definitions": {"work_of_separation_J_per_m2": "The energy to part the interface into two relaxed slabs, with the film still strained.", "shortest_distance_across_A": "The shortest distance between an atom of the substrate and one of the film.", "contact_potential_eV": "The film's work function less the substrate's, on the bare faces that join."}, "search": ["the learned potential PET-MAD, with D3's dispersion, relaxed 32 placings of 2 pairs of endings, and has a work of separation of 1.43 J/m² for this one", "Co₂AlSi₂ ends, before relaxing and in one cell of its face, in Si, Co at 0.4 Å, Al at 0.9 Å, Co at 1.3 Å", "BaNb₄O₆ ends, before relaxing and in one cell of its face, in NbO₂, Nb₂O at 2.1 Å"], "other_endings": ["in the same DFT with BaNb₄O₆ ending in BaO, NbO₂ at 2.0 Å, which ranks 0.21 J/m² behind: contact potential −3.81 eV and work of separation 1.08 J/m², with a bare work function of 0.89 eV for BaNb₄O₆ and Ba–Co nearest across (its joined cell's furthest atom, of Si, moved 0.39 Å)"], "bonding": "shortest distance across 2.12 Å (O–Al, the film's atom first); contacts within 1.17 times their covalent radii and 0.7 Å of both atoms' shortest: O–Al 3.0 per nm² at 2.12 Å, Nb–Co 7.6 per nm² at 2.35–3.37 Å, Nb–Si 4.5 per nm² at 2.55–2.94 Å, Nb–Al 1.5 per nm² at 2.83 Å", "structure": {"cell_A": [[5.826, 5.683, 0.0], [-5.826, 5.683, 0.0], [0.0, 0.0, 43.2]], "symbols": "Si Co Al Co Si Si Co Al Co Si Si Co Al Co Si Si Co Al Co Si Si Co Al Co Si Si Co Al Co Si Si Co Al Co Si Si Co Al Co Si Si Co Al Co Si Si Co Al Co Si Si Co Al Co Si Si Co Al Co Si Si Co Al Co Si Si Co Al Co Si Si Co Al Co Si Ba O O O Nb Nb Nb O Nb O O Ba O O O Nb Nb Nb O Nb O O Ba O O O Nb Nb Nb O Nb O O Ba O O O Nb Nb Nb O Nb O O Ba O O O Nb Nb Nb O Nb O O Ba O O O Nb Nb Nb O Nb O O Ba O O O Nb Nb Nb O Nb O O Ba O O O Nb Nb Nb O Nb O O", "substrate_atoms": 75, "positions_from_the_learned_potential_A": [[-0.0, 10.43, 7.12], [1.94, 9.24, 7.38], [-0.0, 7.86, 7.52], [1.94, 6.7, 8.21], [-3.89, 5.38, 8.62], [1.94, 8.59, 9.57], [-0.0, 7.25, 9.98], [1.94, 6.0, 10.45], [-3.88, 4.72, 10.93], [0.0, 9.06, 11.29], [-0.0, 6.59, 12.28], [0.0, 10.93, 12.68], [-3.88, 3.98, 13.15], [-0.0, 8.4, 13.61], [1.94, 7.05, 14.01], [-0.01, 10.28, 14.99], [1.94, 8.91, 15.37], [-0.01, 7.66, 15.86], [1.94, 6.43, 16.33], [-3.88, 5.11, 16.6], [1.94, 8.28, 17.65], [-0.07, 6.99, 18.15], [-2.01, 5.95, 19.22], [-3.88, 4.49, 18.83], [0.0, 9.04, 18.99], [1.94, 4.75, 7.12], [-1.94, 9.24, 7.38], [1.94, 2.18, 7.52], [-1.94, 6.7, 8.21], [3.88, 5.38, 8.62], [-1.94, 8.59, 9.57], [-3.88, 7.25, 9.98], [-1.94, 6.0, 10.45], [3.88, 4.72, 10.93], [1.94, 3.37, 11.29], [-3.88, 6.59, 12.28], [1.94, 5.24, 12.68], [3.88, 3.98, 13.15], [1.94, 2.72, 13.61], [-1.94, 7.05, 14.01], [1.94, 4.6, 15.0], [-1.95, 8.94, 15.37], [1.94, 1.97, 15.83], [-1.94, 6.39, 16.32], [3.89, 5.1, 16.69], [-1.97, 8.29, 17.62], [-3.88, 6.92, 18.05], [0.06, 0.27, 19.22], [3.9, 4.47, 18.85], [1.94, 3.22, 19.03], [-1.94, 4.75, 7.12], [-0.0, 3.56, 7.38], [-1.94, 2.18, 7.52], [-0.0, 1.01, 8.21], [-0.0, 5.38, 8.62], [0.0, 2.9, 9.57], [3.88, 7.25, 9.98], [-0.0, 0.31, 10.45], [0.0, 4.72, 10.93], [-1.94, 3.37, 11.29], [3.88, 6.59, 12.28], [-1.94, 5.24, 12.68], [-0.0, 3.98, 13.15], [-1.94, 2.72, 13.61], [0.0, 1.37, 14.01], [-1.93, 4.59, 14.99], [0.01, 3.26, 15.37], [-1.93, 1.98, 15.86], [-0.01, 0.71, 16.32], [-0.01, 5.1, 16.69], [0.03, 2.6, 17.62], [3.96, 6.99, 18.15], [1.94, 5.82, 18.65], [-0.02, 4.47, 18.85], [-1.95, 3.36, 18.99], [-0.97, 4.65, 36.01], [1.93, 4.65, 36.08], [0.48, 6.07, 34.07], [0.48, 3.23, 34.07], [1.94, 4.65, 34.0], [0.48, 6.06, 31.92], [0.48, 3.23, 31.92], [-0.98, 4.65, 31.95], [1.94, 4.65, 29.87], [0.48, 6.07, 29.8], [0.48, 3.23, 29.8], [-0.98, 4.65, 27.75], [1.94, 4.65, 27.75], [0.48, 6.05, 25.73], [0.5, 3.22, 25.72], [1.94, 4.64, 25.68], [0.44, 6.12, 23.57], [0.43, 3.19, 23.56], [-0.98, 4.66, 23.62], [1.94, 4.59, 21.18], [0.56, 6.07, 21.55], [0.42, 3.25, 21.53], [1.94, 7.49, 36.01], [-0.99, 1.8, 36.08], [-2.43, 3.23, 34.07], [3.39, 6.07, 34.07], [-0.98, 1.81, 34.0], [-2.43, 3.22, 31.92], [3.4, 6.07, 31.92], [1.93, 7.49, 31.95], [-0.98, 1.81, 29.87], [-2.43, 3.23, 29.8], [3.39, 6.07, 29.8], [1.94, 7.49, 27.75], [-0.98, 1.81, 27.75], [-2.43, 3.25, 25.75], [3.4, 6.05, 25.73], [-0.96, 1.8, 25.62], [-2.39, 3.19, 23.62], [3.44, 6.12, 23.57], [1.94, 7.5, 23.7], [-1.1, 1.85, 21.47], [-2.52, 3.28, 21.57], [3.32, 6.07, 21.55], [-3.88, 7.49, 36.01], [-0.99, 7.49, 36.08], [-2.43, 8.91, 34.07], [-2.43, 6.07, 34.07], [-0.98, 7.49, 34.0], [-2.43, 8.91, 31.92], [-2.43, 6.07, 31.92], [-3.89, 7.49, 31.95], [-0.98, 7.49, 29.87], [-2.43, 8.91, 29.8], [-2.43, 6.07, 29.8], [-3.89, 7.49, 27.75], [-0.98, 7.49, 27.75], [-2.45, 8.91, 25.72], [-2.45, 6.08, 25.63], [-0.98, 7.49, 25.62], [-2.38, 8.87, 23.55], [-2.37, 6.13, 23.48], [-3.89, 7.49, 23.51], [-0.84, 7.54, 21.47], [-2.37, 8.94, 21.53], [-2.34, 6.09, 21.28], [-0.97, 10.33, 36.01], [-3.9, 4.65, 36.08], [-5.35, 6.07, 34.07], [0.48, 8.91, 34.07], [-3.89, 4.65, 34.0], [-5.34, 6.06, 31.92], [0.48, 8.91, 31.92], [-0.98, 10.33, 31.95], [-3.89, 4.65, 29.87], [-5.35, 6.07, 29.8], [0.48, 8.91, 29.8], [-0.98, 10.33, 27.75], [-3.89, 4.65, 27.75], [-5.33, 6.07, 25.63], [0.48, 8.93, 25.75], [-3.89, 4.66, 25.66], [0.43, 0.44, 23.48], [0.44, 8.88, 23.62], [-0.97, 10.34, 23.62], [-3.88, 4.71, 21.16], [0.39, 0.4, 21.27], [0.58, 8.96, 21.56]], "relaxed_positions_A": [[-0.0, 10.43, 7.12], [1.94, 9.24, 7.38], [-0.0, 7.86, 7.52], [1.94, 6.7, 8.21], [-3.89, 5.38, 8.62], [1.94, 8.59, 9.57], [-0.0, 7.25, 9.98], [1.94, 6.0, 10.45], [-3.88, 4.72, 10.93], [0.0, 9.06, 11.29], [0.0, 6.59, 12.28], [0.0, 10.93, 12.68], [-3.88, 3.98, 13.15], [0.0, 8.4, 13.61], [1.94, 7.05, 14.01], [-0.01, 10.29, 14.99], [1.94, 8.93, 15.37], [-0.01, 7.68, 15.87], [1.94, 6.44, 16.35], [-3.88, 5.11, 16.61], [1.94, 8.3, 17.67], [-0.07, 7.0, 18.17], [-2.01, 5.96, 19.22], [-3.88, 4.52, 18.84], [-0.01, 9.04, 19.03], [1.94, 4.75, 7.12], [-1.94, 9.24, 7.38], [1.94, 2.18, 7.52], [-1.94, 6.7, 8.21], [3.88, 5.38, 8.62], [-1.94, 8.59, 9.57], [-3.88, 7.25, 9.98], [-1.94, 6.0, 10.45], [3.88, 4.72, 10.93], [1.94, 3.37, 11.29], [-3.88, 6.59, 12.28], [1.94, 5.24, 12.68], [3.88, 3.98, 13.15], [1.94, 2.72, 13.61], [-1.94, 7.05, 14.01], [1.94, 4.62, 15.0], [-1.95, 8.95, 15.38], [1.94, 1.98, 15.83], [-1.94, 6.39, 16.36], [3.88, 5.11, 16.7], [-1.98, 8.31, 17.65], [-3.88, 6.94, 18.04], [0.07, 0.28, 19.22], [3.9, 4.51, 18.87], [1.94, 3.23, 19.05], [-1.94, 4.75, 7.12], [-0.0, 3.56, 7.38], [-1.94, 2.18, 7.52], [-0.0, 1.01, 8.21], [-0.0, 5.38, 8.62], [0.0, 2.9, 9.57], [3.88, 7.25, 9.98], [-0.0, 0.31, 10.45], [0.0, 4.72, 10.93], [-1.94, 3.37, 11.29], [3.88, 6.59, 12.28], [-1.94, 5.24, 12.68], [0.0, 3.98, 13.15], [-1.94, 2.72, 13.61], [0.0, 1.37, 14.01], [-1.94, 4.61, 14.99], [0.0, 3.27, 15.38], [-1.93, 1.99, 15.87], [-0.01, 0.71, 16.36], [0.01, 5.11, 16.7], [0.03, 2.63, 17.65], [3.96, 7.0, 18.17], [1.94, 5.87, 18.72], [-0.01, 4.51, 18.87], [-1.93, 3.35, 19.03], [-0.97, 4.65, 36.01], [1.93, 4.64, 36.09], [0.48, 6.07, 34.08], [0.48, 3.22, 34.08], [1.94, 4.65, 34.0], [0.49, 6.06, 31.92], [0.49, 3.23, 31.92], [-0.97, 4.64, 31.95], [1.94, 4.64, 29.87], [0.48, 6.07, 29.8], [0.48, 3.22, 29.8], [-0.97, 4.64, 27.75], [1.94, 4.64, 27.75], [0.47, 6.05, 25.72], [0.5, 3.22, 25.71], [1.94, 4.64, 25.63], [0.48, 6.08, 23.57], [0.47, 3.2, 23.56], [-0.97, 4.65, 23.56], [1.94, 4.55, 21.23], [0.54, 6.05, 21.53], [0.41, 3.21, 21.52], [1.95, 7.49, 36.01], [-0.98, 1.8, 36.09], [-2.43, 3.22, 34.08], [3.4, 6.07, 34.08], [-0.97, 1.8, 34.0], [-2.43, 3.22, 31.92], [3.4, 6.07, 31.92], [1.94, 7.48, 31.95], [-0.97, 1.8, 29.87], [-2.43, 3.22, 29.8], [3.4, 6.07, 29.8], [1.94, 7.49, 27.75], [-0.97, 1.8, 27.75], [-2.42, 3.23, 25.76], [3.41, 6.05, 25.72], [-0.96, 1.8, 25.62], [-2.41, 3.21, 23.64], [3.4, 6.08, 23.57], [1.94, 7.49, 23.62], [-1.11, 1.84, 21.41], [-2.53, 3.27, 21.59], [3.35, 6.05, 21.53], [-3.88, 7.49, 36.01], [-0.98, 7.48, 36.09], [-2.43, 8.91, 34.08], [-2.43, 6.07, 34.08], [-0.97, 7.49, 34.0], [-2.43, 8.9, 31.92], [-2.43, 6.07, 31.92], [-3.89, 7.48, 31.95], [-0.97, 7.48, 29.87], [-2.43, 8.91, 29.8], [-2.43, 6.07, 29.8], [-3.88, 7.49, 27.75], [-0.97, 7.49, 27.75], [-2.44, 8.9, 25.71], [-2.44, 6.07, 25.64], [-0.98, 7.48, 25.62], [-2.41, 8.88, 23.56], [-2.41, 6.08, 23.49], [-3.88, 7.48, 23.48], [-0.83, 7.53, 21.41], [-2.35, 8.9, 21.52], [-2.35, 6.06, 21.31], [-0.97, 10.33, 36.01], [-3.9, 4.64, 36.09], [-5.34, 6.07, 34.08], [0.48, 8.91, 34.08], [-3.89, 4.65, 34.0], [-5.34, 6.06, 31.92], [0.49, 8.91, 31.92], [-0.97, 10.32, 31.95], [-3.88, 4.64, 29.87], [-5.34, 6.07, 29.8], [0.48, 8.91, 29.8], [-0.97, 10.33, 27.75], [-3.89, 4.64, 27.75], [-5.33, 6.07, 25.64], [0.48, 8.91, 25.76], [-3.88, 4.65, 25.62], [0.46, 0.4, 23.49], [0.47, 8.9, 23.64], [-0.97, 10.33, 23.56], [-3.88, 4.69, 21.19], [0.41, 0.37, 21.31], [0.58, 8.95, 21.59]], "largest_force_eV_per_A": 0.077}, "run_times": ["structure search with the learned potential PET-MAD and D3 (163 atoms): 368 s on 16 vCPUs (AMD EPYC).", "r²SCAN+rVV10 relaxation of a slab in our DFT code, 5 runs (75 to 163 atoms): 113 to 1,130 s each on 16 vCPUs (Intel Xeon).", "r²SCAN+rVV10 single point of a slab in our DFT code, 4 runs (75 to 163 atoms): 52 to 436 s each on 16 vCPUs (AMD EPYC, Intel Xeon).", "r²SCAN+rVV10 single point of a slab in our DFT code (88 atoms): 404 s on 16 vCPUs (Intel Xeon)."]}